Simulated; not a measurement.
{"formula": "MnGa2Se3S", "space_group": "P1", "property": "band gap", "method": {"name": "HSE06, without phonons or spin–orbit coupling", "program": "dft", "known_error": "In our tests on eight chalcogenides of divalent manganese, HSE06 missed the measured gap by 0.3 eV on average, and was about 1 eV too narrow in the one oxide."}, "notes": ["Whether the gap is direct is judged in the zone of the magnetic cell, which is twice as large as the crystal's primitive cell and folds its bands.", "Excitations within a partly filled d shell can absorb light far below this gap.", "The remaining notes are on the crystal's structure and ground state.", "r²SCAN can choose the wrong magnetic order, or give one to a crystal that really has none."], "structure": {"cell": {"a": 5.617, "b": 5.674, "c": 6.647, "alpha": 115.18, "beta": 114.21, "gamma": 90.54}, "sites": [["Mn", "1a", 0, 0, 0], ["Ga", "1a", 0.2412, 0.7315, 0.4869], ["Ga", "1a", 0.4842, 0.4854, 0.9931], ["Se", "1a", 0.104, 0.5861, 0.7231], ["Se", "1a", 0.6048, 0.1196, 0.7238], ["Se", "1a", 0.8573, 0.8676, 0.2614], ["S", "1a", 0.372, 0.3828, 0.2475]], "relaxed_in": "r²SCAN", "starting_structure": "a calculated one from the Open Quantum Materials Database"}, "values": {"band_gap_eV": 2.83, "gap_type": "indirect, but nearly direct", "least_direct_gap_eV": 2.85}, "ground_state": {"method": "r²SCAN", "program": "dft", "energy_above_hull_meV_per_atom": 4, "band_gap_eV": 2.16, "magnetic_order": "antiferromagnetic"}, "run_times": {"this_property": ["HSE06 single point with band energies (14 atoms, 24 k-points, bands at 7 k-points, spin-polarised): 2.2 min on 16 vCPUs (AMD EPYC)."]}}